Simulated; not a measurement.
{"step": "Ru(C6H6)(chd)* → Ru(cyclo[CH2CHCHCHCHCH])(C6H6)* + H*", "covered_by": "CH3*, 10 in the cell, or 6.2 a nm²", "abbreviations": {"chd": "1,3-cyclohexadiene, C6H8", "C6H6": "benzene, C6H6"}, "face": "RuAl(100)", "about": "Part of a network of reactions for the thermal atomic layer deposition of RuAl on itself. The slab was cut from the crystal at rev-vdW-DF2's lattice (a = 2.993 Å), and is 8.8 Å thick, with its lowest 57% of atoms held and Al outermost. In rev-vdW-DF2 it had the lowest surface energy of 8 endings of 5 low-index faces that aren't polar, each in its smallest cell, at chemical potentials midway between those of the film's equilibria with its two neighbouring solids. In rev-vdW-DF2's tests of this slab with Cl, CO and an adatom, a finer k-mesh than the energies' moved an energy of adsorption by up to 0.02 eV (0.9%), a wider cell (where the site was the same) by 0.02 eV (0.9%), and more held layers by 0.02 eV (1.2%), where the percentages are of those energies' mean size.", "method": "Plane-wave PAW DFT in our DFT code. rev-vdW-DF2 made the structures and vibrations, from starts that learned potentials proposed, and r²SCAN+rVV10, optB88-vdW and RPBE are single points on those structures. optB88-vdW is close kin to rev-vdW-DF2, so their agreement shows little. RPBE has no dispersion, so it binds large fragments too weakly, to the slab and to each other. A star marks what is adsorbed. Energies are electronic, with no zero-point energy unless they say so. PET-MAD ran with D3 dispersion. The slab is Al72Ru54, with its lowest 72 atoms held, in a cell of 1.61 nm² by 30 Å, with a dipole correction. Its k-mesh is 2×2 shifted for structures and 3×3 for energies, which are extrapolated from a Gaussian smearing of 0.2 eV. Each energy had a search for lower electronic states. rev-vdW-DF2's also tested for a magnet, and the other methods have spin only where it found one. In a bond or a structure the slab's atoms are marked (s) and the layer's (l), and z is from the slab's highest atom under the layer alone. Atoms count as bonded within 1.22 times the sum of their covalent radii plus 0.1 Å, and hollows of different stacking aren't told apart. Wavenumbers are with the slab held still, so by the reduced mass the stretch of a bond to one of its atoms is too low, by up to about half where that atom is much the lighter. The layer is held still too, so the stretch of a heavy atom's bond to one of its light atoms can be several times too low. The layer's copies are spectators, and whatever the equation names is added to them. Every structure has that same count, which stay whole on the slab but are arranged anew, and its energy is taken against the layer alone, as its own search arranged it, which needn't be the lowest way. What is added can squeeze the spectators into the rest of a small cell, which can cost more than on a wide face at this coverage. Only a metal atom that is added, bare or in a complex, may bond to spectators, and not if one of its ligands is their like. Any other bond to one counts as another species, and so as another step. Whether such a layer would form, or last at a process's temperature, isn't tested here. Each reactant and product is at its lowest found, in a cell of its own with the whole layer. But Ru(C6H6)(chd)* was sought by landing the free molecule, so a lower form may lie behind a barrier. A path may pass through such a form, and the values still count from the given one.", "the_layer_alone_in_rev-vdW-DF2": {"copies_by_their_bonds": {"C to 1 Al": 10}}, "search": "The learned potential PET-MAD began 18 scans and 40 guesses with the bonds half made, tried tops in 112 further arrangements of the spectators, and refined the lowest. DFT tried 2 of its lowest paths, and a lower one may exist. Moves between sites, of the spectators too, are taken to be faster than the step.", "known_errors": ["Against 15 barriers of small molecules on Ru, Rh, Ir and NiAl, derived from measurements (three are those of functionals that match molecular beams, one of them RPBE), the mean absolute error was 0.41 eV (46% of the mean size) in rev-vdW-DF2, 0.50 (55%) in r²SCAN+rVV10, 0.35 (39%) in optB88-vdW and 0.16 (18%) in RPBE. On average rev-vdW-DF2 put the 7 from the gas 0.56 eV (77%) too low, the 5 splittings on the surface 0.29 eV (31%) too low and the 3 recombinations 0.28 eV (22%) too high. In rev-vdW-DF2, 29 differences between them of over 0.2 eV (0.87 on average) were 58% off, and 86% had the right sign. So rev-vdW-DF2 missed our pass mark (0.2 eV and 25%, with differences under 50% off and 85% right in sign). RPBE met it. Trends between faces are barely tested. No measured case had a halogen, a precursor or a large ligand, or was on Mo or a silicide.", "In all 26 whole reactions that were checked against tabulated enthalpies (of metal halides, carbonyls and RuO₄), all four methods put the way from the gaseous precursor to the film too far uphill, by a mean 1.6 to 1.9 eV a molecule (47% to 57% of the mean size). Their spread doesn't show this error, and how it's shared among the steps is unknown.", "That check is of clean faces. Among spectators only two values were checked, water's binding among O on Ru and CO's barrier to burning among O on Rh (with 0.44 of a layer, against the measured 0.5), and the mean absolute error was 0.18 eV (20% of the mean size) in rev-vdW-DF2, 0.33 (37%) in r²SCAN+rVV10, 0.18 (21%) in optB88-vdW and 0.27 (30%) in RPBE. These are too few for a pass.", "A lower arrangement may exist. A fragment that is no step's reactant has seldom had such a start.", "Of 161 random states and tops on covered faces, a search twice as long from another seed found one lower by over 0.1 eV for 29 (18%), by 1.12 eV at most, and only a higher one for 25. It found one for 1 of the 2 that had none.", "In 14 random cases with no spin in the narrower cells, VASP's r²SCAN+rVV10 gave the saddles' heights over their two ends within 0.008 eV of this program's on average (1.0% of their mean size), and 0.04 eV at worst."], "outcome": "The top is a saddle that was converged on DFT's forces, with a negative curvature along its mode. DFT relaxations from its two sides gave the structures before and after it. Those could stop at 0.05 eV/Å, so either may be a shelf and no true minimum.", "top_above_the_reactants_eV": {"covered": {"rev-vdW-DF2": 0.88, "r²SCAN+rVV10": 0.89, "optB88-vdW": 0.84, "RPBE": 0.95, "range": "0.11 eV, 12% of their mean size (0.05 eV without RPBE)"}, "clean": {"rev-vdW-DF2": 0.76, "r²SCAN+rVV10": 0.98, "optB88-vdW": 0.8, "RPBE": 1.12}}, "top_above_the_free_molecule_eV": {"covered": {"rev-vdW-DF2": 0.1, "r²SCAN+rVV10": 0.01, "optB88-vdW": -0.15, "RPBE": 1.55, "range": "1.70 eV, 376% of their mean size (0.25 eV without RPBE)", "signs": "differ"}, "clean": {"rev-vdW-DF2": 0.12, "r²SCAN+rVV10": 0.3, "optB88-vdW": 0.05, "RPBE": 1.33}}, "rise_of_the_top_from_the_clean_face_eV": {"rev-vdW-DF2": -0.03, "r²SCAN+rVV10": -0.29, "optB88-vdW": -0.2, "RPBE": 0.21, "range": "0.50 eV, 274% of their mean size (0.26 eV without RPBE)", "signs": "differ, but only by RPBE's"}, "rates": {"about": "By transition-state theory, at kT/h over the highest in free energy of the top and the two sides, with no tunnelling, diffusion or count of equivalent paths. Where two fragments meet, a constant is per site, and is to be multiplied by both coverages. The adsorbate's atoms vibrate harmonically on a rigid slab, with imaginary modes and those under 50 cm⁻¹ raised to that, which understates the entropy of what is loosely bound. They leave out the layer's own vibrations and the entropy of its arrangements. The products apart have no energy here, so no rise to them is counted.", "°C": [200, 300, 400], "forward": {"rev-vdW-DF2_zero_point_change_to_the_top_eV": -0.09, "rev-vdW-DF2_prefactor_over_the_top_at_300_°C_per_s": "5.1e+12", "log10_rate_constant_per_s": {"rev-vdW-DF2": [4.3, 5.8, 6.9], "r²SCAN+rVV10": [4.1, 5.6, 6.7], "optB88-vdW": [4.7, 6.1, 7.2], "RPBE": [3.5, 5.2, 6.3], "range": [1.2, 0.9, 0.9], "range_without_RPBE": [0.6, 0.5, 0.5]}}, "from_the_gas": {"about": "Of an ideal gas that is trapped at every collision, and then either leaves or takes this step, on 15 sites a nm². It assumes a free way to where the path begins, which may be a ready hole in the layer, so the real chance may be orders of magnitude lower.", "collisions_per_site_and_s_at_10_Pa": [5000.0, 4600.0, 4200.0], "log10_chance_per_collision_if_the_way_in_is_free": {"rev-vdW-DF2": [-5.7, -5.5, -5.3], "r²SCAN+rVV10": [-4.8, -4.7, -4.7], "optB88-vdW": [-3.1, -3.3, -3.5], "RPBE": [-21.2, -18.3, -16.2], "range": [18.1, 15.0, 12.7], "range_without_RPBE": [2.6, 2.2, 1.8]}}}, "in_rev-vdW-DF2": {"apart": {"Ru(C6H6)(chd)*": "no bond to the slab"}, "along_the_path": {"before": {"eV_against_the_top_on_the_structures_mesh": -0.88, "parting_C8–H9_Å": 1.13, "bonded": "no bond to the slab"}, "top": {"eV_against_the_top_on_the_structures_mesh": 0.0, "parting_C8–H9_Å": 1.93, "bonded": "H to 1 Al"}, "after": {"eV_against_the_top_on_the_structures_mesh": -0.04, "parting_C8–H9_Å": 2.47, "bonded": "H to 1 Al"}}, "at_the_top": {"bonds_to_the_slab_Å": {"H9–Al(s)": [1.66]}, "own_bonds_Å": {"Ru1–C2": 2.17, "Ru1–C4": 2.19, "C2–C4": 1.43, "Ru1–C6": 2.2, "C4–C6": 1.43, "Ru1–C8": 2.43, "C6–C8": 1.41, "C8–C11": 1.51, "Ru1–C14": 2.2, "C2–C14": 1.42, "C11–C14": 1.5, "Ru1–C16": 2.23, "Ru1–C18": 2.23, "C16–C18": 1.42, "Ru1–C20": 2.22, "C18–C20": 1.42, "Ru1–C22": 2.25, "C20–C22": 1.42, "Ru1–C24": 2.23, "C22–C24": 1.41, "Ru1–C26": 2.21, "C16–C26": 1.42, "C24–C26": 1.43}, "bader_charge_e": 0.04, "bader_charges_e": {"Ru1": 0.67, "C2": -0.08, "C4": -0.08, "C6": -0.07, "C8": -0.04, "C11": 0.09, "C14": -0.09, "C16": -0.07, "C18": -0.07, "C20": -0.08, "C22": -0.07, "C24": -0.07, "C26": -0.08}, "work_function_eV": {"the_layer_alone": 5.01, "with_it": 2.93}, "wavenumbers_cm-1": "233i 24 30 44 46 56 82 88 140 158 251 296 342 349 357 388 408 413 460 481 544 558 588 602 603 625 633 797 807 843 867 876 887 898 906 913 928 931 950 957 962 968 994 994 997 1004 1030 1079 1117 1127 1129 1133 1134 1154 1273 1307 1315 1369 1387 1395 1418 1420 1428 1429 1463 1481 1492 1532 2795 2942 3061 3077 3083 3086 3092 3093 3100 3102 3105 3106 3107", "to_the_nearest_spectators_Å": ["H10–H(l) 2.08", "H7–H(l) 2.29", "H13–H(l) 2.35"], "structure_Å": "Ru1 0.00 0.00 5.29; C2 -2.16 0.04 5.09; H3 -2.81 -0.29 5.90; C4 -1.68 1.38 5.06; H5 -1.99 2.11 5.81; C6 -0.68 1.72 4.09; H7 -0.15 2.67 4.17; C8 -0.37 0.83 3.04; H9 -0.90 1.83 1.48; H10 0.59 0.94 2.52; C11 -1.26 -0.36 2.76; H12 -0.69 -1.13 2.22; H13 -2.13 -0.09 2.12; C14 -1.65 -0.87 4.12; H15 -1.88 -1.93 4.23; C16 0.51 -0.74 7.33; H17 -0.17 -0.88 8.18; C18 1.15 0.51 7.14; H19 0.98 1.33 7.84; C20 1.99 0.70 6.01; H21 2.44 1.67 5.82; C22 2.21 -0.37 5.09; H23 2.83 -0.20 4.20; C24 1.56 -1.60 5.27; H25 1.68 -2.40 4.53; C26 0.69 -1.79 6.39; H27 0.14 -2.72 6.50; Al(s) -0.85 2.01 -0.17; H(l) 2.65 1.05 2.26; H(l) 1.15 3.35 2.41; H(l) -4.07 1.23 2.25"}}, "notes": ["In RPBE the reactant lies above the free molecule at this structure, so barriers and rates from that state mean little there."], "doubts": ["The barrier to getting through the layer from the gas has no estimate here, and may be what limits this step."], "run_times": ["a search for a fragment's layers with the learned potential PET-MAD (214 atoms): 13,337 s on 16 vCPUs (Intel Xeon).", "anneals by molecular dynamics, and relaxations with a learned potential, and not DFT (166 atoms): 128 s on one shared H100.", "relaxations with a learned potential, and not DFT (166 atoms): 1 s on one shared H100.", "rev-vdW-DF2 relaxation of a slab in our DFT code, 4 runs (166 atoms): 156 to 810 s each on 16 vCPUs (AMD EPYC, Intel Xeon).", "rev-vdW-DF2 single point on a slab in our DFT code, with a search for lower electronic states, 4 runs (166 to 193 atoms): 47 to 660 s each on 16 vCPUs (AMD EPYC, Intel Xeon).", "a search for a fragment's poses with the learned potential PET-MAD (153 atoms): 1,210 s on 16 vCPUs (AMD EPYC).", "a search for a step's saddles with the learned potential PET-MAD, 2 runs (153 to 193 atoms): 4,520 to 5,744 s each on 16 vCPUs (AMD EPYC, Intel Xeon).", "a search for a fragment's poses among spectators with the learned potential PET-MAD (193 atoms): 1,170 s on 16 vCPUs (AMD EPYC).", "rev-vdW-DF2 search for a saddle and its ends in our DFT code, with the learned potential PET-MAD choosing the steps (193 atoms): 1,895 s on 16 vCPUs (AMD EPYC).", "r²SCAN+rVV10 single point on a slab in our DFT code, with a search for lower electronic states, 2 runs (166 to 193 atoms): 341 to 497 s each on 16 vCPUs (Intel Xeon).", "optB88-vdW single point on a slab in our DFT code, with a search for lower electronic states, 2 runs (166 to 193 atoms): 135 to 148 s each on 16 vCPUs (AMD EPYC, Intel Xeon).", "RPBE single point on a slab in our DFT code, with a search for lower electronic states, 2 runs (166 to 193 atoms): 141 to 164 s each on 16 vCPUs (Intel Xeon).", "rev-vdW-DF2 force constants of an adsorbate by finite differences in our DFT code, 5 runs (193 atoms): 1,357 to 2,419 s each on 16 vCPUs (AMD EPYC, Intel Xeon)."]}